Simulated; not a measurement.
{"formula": "V2AlC", "space_group": "P6_3/mmc", "property": "sound speeds, the Debye temperature, and rough estimates of the thermal conductivity", "method": {"name": "Christoffel's equation for sound, starting from the crystal as relaxed in BLYP", "program": "dft", "run_in": "BLYP", "by_quantity": ["Debye temperature, longitudinal speed of sound, transverse speed of sound: BLYP, from the elastic constants"], "in_general": "The elastic constants, from strained cells in the ground state's own method, give the speeds and the Debye temperature. Cahill's model gives the conductivity of a glass, and Slack's formula a rough one for the crystal, with no scattering calculated and the anharmonicity guessed from Poisson's ratio. In our test on 51 measured crystals, with r²SCAN's elastic constants, Slack's was typically off by a factor of 2.6, either way. The ground state's own program gives the stresses. Our own scripts fit the elastic constants to them, and apply the published formulas."}, "values": {"longitudinal_sound_speed_of_a_polycrystal_in_km/s": 8.11, "shear_sound_speed_of_a_polycrystal_in_km/s": 4.98, "Debye_mean_of_the_sound_speeds_in_km/s": 5.49, "highest_sound_speed_in_any_direction_in_km/s": 8.28, "lowest_sound_speed_in_any_direction_in_km/s": 4.6, "acoustic_impedance_of_a_polycrystal_in_MRayl": 38.2, "Debye_temperature_from_the_elastic_constants_in_K": 706, "least_lattice_thermal_conductivity_at_300_K_by_Cahill's_model_in_W/(m_K)": 1.41, "lattice_thermal_conductivity_at_300_K_by_Slack's_formula_in_W/(m_K)": null}, "structure": {"cell": {"a": 2.951, "c": 13.175}, "sites": [["V", "4f", "1/3", "2/3", 0.5853], ["Al", "2c", "1/3", "2/3", 0.25], ["C", "2a", 0, 0, 0]], "relaxed_in": "BLYP", "starting_structure": "a calculated one from the Materials Project"}, "notes_on_the_results": {"notes": ["Sound, from the elastic constants by the DFT code's BLYP: in a polycrystal 8.11 km/s lengthwise and 4.98 in shear, from a bulk modulus of 154 GPa, a shear modulus of 117 GPa and a density of 4.71 g/cm³. Its acoustic impedance is 38.2 MRayl.", "The three waves' speeds in km/s are 7.97, 5.24 and 5.02 along a; 7.80, 5.24 and 5.24 along c. Over all directions they range from 4.60 to 8.28.", "Debye temperature: 706 K, from a mean speed of 5.49 km/s, which is over the single crystal's directions and weights the slowest waves most.", "Cahill's model gives 1.41 W/(m K) at 300 K for the conductivity that its lattice would have as a glass, which is roughly the least that it could have.", "In BLYP it is a metal, whose electrons carry and scatter heat, so Slack's estimate is left out."]}, "run_times": {"this_calculation": ["BLYP relaxation in a fixed cell for the elastic constants, 4 runs (8 atoms, 3,174 k-points): from 23 s (3 steps) to 67 s (5 steps) on 16 vCPUs, summing to 2.8 min."]}}